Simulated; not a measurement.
{"title": "Electromigration: the electrons' wind on Al as it jumps into a vacancy of PtAl2", "method": "Plane-wave PAW DFT, at 570 eV with a Fermi–Dirac smearing of 0.1 eV and no spin–orbit coupling, in a cell of 81 sites at the cold lattice. r²SCAN relaxed this named jump's ends, from shaken starts, and its path, by a nudged elastic band of five images that also tried three routes to the side, and searched its start and top for lower electronic states. Other routes through the crystal weren't searched here. On a spline through that band, and with no further relaxation, 11 images (half of them by symmetry) gave self-consistent Hamiltonians on 4×4×4 k-points, which the program projected on s, p and d orbitals on 2×2×2. The highest energy is that of a parabola through the top three. The wind is from our own script, and not from that program. It sets each Hamiltonian into the infinite crystal, solves for the scattered waves at the Fermi level (broadened by 0.06 eV) to all orders, fills them as a current would with one relaxation time for all, and sums their work on the atom and its yielding neighbours. Between images it interpolates the Hamiltonians by a cubic, and takes more points of that wherever the force peaks. PBEsol, RPBE and LAK take the same path, scaled to each one's own volume of the crystal, and start from the same spin state. This is a jump in the bulk, whereas atoms in a thin line mostly move along its boundaries and faces. LAK's energies aren't given.", "our tests": "From cells of 64 sites to ones of 108 or 125, r²SCAN's K changed by 1 to 11% for the own atoms of Al, Cu and Mo, by 9 µΩ·cm (over half of a value near zero) for Rh's, and by 40% for Ni in NiAl. From about 100 sites to twice as many, it changed by 7% for that jump and by 4% for one of Al in CuAl2. Twice as many images changed it by 2% or less for Mn in Cu and Nb in Al3Nb, by 3 and 12 µΩ·cm (17% and nearly all, of values near zero) for Ir in IrAl and Rh in RhSi, and by 6 to 48% for Co in Cu, Rh, Ir, W and Co2Si, whose electronic state seems to switch on the way. A band of 11 images changed it by at most 5% in five crooked jumps, and twice the broadening raised Mo's by 11%. On unrelaxed jumps in PBEsol, a rough second route through the program's own linear response gave the force at the top within about 15% in Cu and Al and 35% in Mo. The single relaxation time is untested, and matters most where electrons and holes nearly cancel.", "lab check": "This method missed its lab check. Against 14 firmly measured effective charges times resistivities, nearly all in noble or simple metals, the main method had the wrong sign in 1 (sodium, whose cold cell distorted), and erred by a factor of 1.7 on average, with a wrong sign counted as tenfold. Against 14 less certain ones it had the wrong sign in 4, and the factor was 3.3. In transition metals its sign was wrong in 3 of 4. Most measurements include the direct force, and laboratories differ severalfold. We found none for Ru, Mo, Rh, Ir, W or a compound.", "host": {"formula": "PtAl2", "structure": "fluorite", "space group": "Fm-3m (225)", "a, b and c in r²SCAN, Å": [5.906, 5.906, 5.906]}, "jump": {"sites": "from the Al site to another", "length, Å": 2.95, "in units of a, b and c": [0.0, 0.0, 0.5], "its path, in r²SCAN": "With its copies this jump leads through the whole crystal. The path bends 0.8 Å off the straight line."}, "result": {"about": "K is the current's work over the whole jump, divided by the jump's length, the charge e and the current density. It's negative where the atom is pushed along the electrons' flow, towards the anode, and K over the metal's resistivity is the wind's part of this jump's effective charge Z*. The field's direct force isn't in it. An element's measured Z* combines all the jumps that carry it through the crystal, and a solute's also has the flow of vacancies around it.", "the wind's coefficient K, in µΩ·cm, for a current along the jump": {"r²SCAN": -42, "PBEsol": -35, "RPBE": -40, "LAK": -52}, "K with the Fermi level 0.05 eV lower and higher, in r²SCAN": [-41, -43], "direction": "As calculated, with the current along the jump, the wind pushes it along the electrons' flow in each method, and their range is 40% of their mean. K's real sign may be the opposite, since this method often had the wrong sign against the few, uncertain measurements in transition metals.", "the size of its mean force at 10 MA/cm², in r²SCAN, eV/µm": 0.042, "the highest energy over the start, with no current, eV": {"r²SCAN": 1.05, "PBEsol": 0.97, "RPBE": 0.92}, "rates": {"about": "The common logarithm of (kT/h) exp(−E/kT), per second, for this jump once the vacancy is there, with the highest energy as E. The prefactor is assumed, so it may be a power of ten or two off. In our tests, larger cells changed such barriers by up to 7%, or by up to about 2.5 powers of ten at 105 °C.", "105 °C": {"r²SCAN": -1.1, "PBEsol": -0.0, "RPBE": 0.6}, "400 °C": {"r²SCAN": 5.3, "PBEsol": 5.9, "RPBE": 6.3}}}, "along the path, in r²SCAN": {"the atom's progress along the jump at each image, Å": [0.02, 0.28, 0.54, 0.82, 1.13, 1.48, 1.83, 2.14, 2.41, 2.67, 2.93], "energy at each image, eV": [0.0, 0.13, 0.43, 0.76, 0.98, 1.05, 0.98, 0.76, 0.43, 0.13, 0.0], "K in each stretch between images, µΩ·cm": [42, 7, -56, -92, -88, -88, -92, -56, 7, 42], "its nearest atoms in r²SCAN, Å": {"at the start": ["2 Pt at 2.55", "2 Pt at 2.57", "1 Al at 2.94", "2 Al at 2.95", "1 Al at 2.96", "1 Al at 2.98"], "at the top": ["2 Pt at 2.41"]}, "the whole defect's resistivity, µΩ·cm per at.%": {"by our script, with Ziman's formula, along the jump": {"at the start": 6.59, "at the middle image": 9.6}}}, "series": ["The electrons' wind on the host atoms in conductors for wiring"], "structures, in r²SCAN": {"crystal": {"primitive vectors, Å": [[0.0, 2.9529, 2.9529], [2.9529, 0.0, 2.9529], [2.9529, 2.9529, 0.0]], "atoms, Å": ["Al 1.4765 1.4765 1.4765", "Al 4.4294 4.4294 4.4294", "Pt 0 0 0"], "supercell, in primitive vectors": [[3, 0, 0], [0, 3, 0], [0, 0, 3]]}, "the jump's two sites, Å": [[1.4765, 1.4765, 1.4765], [1.4765, 1.4765, 4.4294]], "the atom and its nearest at the start, from its first site": ["Al -0.005 0.001 0.022", "Pt -1.486 1.486 1.467", "Pt 1.482 -1.484 1.469", "Pt -1.477 -1.477 -1.479", "Pt 1.475 1.476 -1.479", "Al -2.947 -0.011 0.004", "Al 0.012 2.95 0.003", "Al -0.01 -2.951 0.002", "Al 2.953 0.011 0.003", "Al 0.003 0 -2.954", "Al -2.93 0 2.953", "Al -0.004 2.931 2.952", "Al 2.927 0 2.953", "Al -0.005 -2.93 2.954", "Al -2.94 2.94 0.014", "Al 2.936 -2.938 0.016"], "the atom and its nearest at the top, from its first site": ["Al -0.562 -0.562 1.482", "Pt 1.613 -1.606 1.478", "Pt -1.602 1.616 1.478", "Al 0.037 -3.023 2.945", "Al -3.017 0.041 0.008", "Al -3.026 0.043 2.945", "Al 0.043 -3.026 0.008", "Pt -1.436 -1.433 4.263", "Pt -1.432 -1.435 -1.308", "Al -2.959 -2.964 2.909", "Al -2.966 -2.964 0.045", "Al 2.95 -0.026 2.957", "Al -0.029 2.955 2.957", "Al -0.021 2.953 -0.004", "Al 2.954 -0.027 -0.002", "Pt -4.48 -1.474 1.477", "Pt -1.473 -4.483 1.476", "Pt 1.477 1.48 4.415", "Pt 1.483 1.48 -1.463", "Al -0.011 -0.007 5.861", "Al -0.001 -0.006 -2.904"]}, "run_times": ["r²SCAN relaxation of the perfect crystal (3 atoms): 7 s on 8 vCPUs (Intel Xeon).", "r²SCAN relaxations and nudged elastic band in the DFT code (80 atoms): 2,456 s on 16 vCPUs (Intel Xeon 6975P-C).", "r²SCAN single points along a jump, with their models in local orbitals, in the DFT code (80 atoms): 1,776 s on 16 vCPUs (Intel Xeon 6975P-C).", "PBEsol stresses of the perfect crystal, for its volume, in the DFT code (3 atoms): 12 s on 8 vCPUs (Intel Xeon).", "PBEsol single points along a jump, with their models in local orbitals, in the DFT code (80 atoms): 723 s on 16 vCPUs (AMD EPYC).", "RPBE stresses of the perfect crystal, for its volume, in the DFT code (3 atoms): 12 s on 8 vCPUs (Intel Xeon).", "RPBE single points along a jump, with their models in local orbitals, in the DFT code (80 atoms): 1,882 s on 16 vCPUs (AMD EPYC 9755).", "LAK stresses of the perfect crystal, for its volume, in the DFT code (3 atoms): 10 s on 8 vCPUs (AMD EPYC).", "LAK single points along a jump, with their models in local orbitals, in the DFT code (80 atoms): 3,293 s on 16 vCPUs (Intel Xeon).", "r²SCAN residual resistivity in the DFT code (80 atoms): 82 s on 16 vCPUs (AMD EPYC)."]}